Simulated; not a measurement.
{"material": "amorphous Hf₂Si₂O₅N₂", "defect": "C in place of O", "method": "These results are calculated by density functional theory, in the hybrid HSE06 unless a key names another functional. The film is modelled by 6 periodic cells, with no surface, which were chosen from 12 for a low energy, a wide gap and few dangling bonds. First the learned potential PET-MAD-S 1.6 quenched them from the melt at about 70 K/ps, with springs to keep hot anions from pairing. r²SCAN then aged each by keeping whichever of over 100 local disturbances lowered it, and r²SCAN+rVV10 relaxed it to zero stress. Plain r²SCAN then relaxed its atoms once more. Each site is a random O atom of a cell. The film only relaxes about the defect, and isn't melted or annealed with it, so an impurity that was there during growth may be bonded otherwise. Our plane-wave PAW DFT code relaxed each charge at fixed volume and spin, first in r²SCAN (500 eV) from distorted starts and from the neighbouring charges' structures, and then in HSE06 (450 eV) from the best of those, at Γ. Spin–orbit coupling and zero-point motion are left out. Charged cells have Kumagai and Oba's correction, and vertical levels that of Gake et al., both in our own code, with the film's dielectric constants from perturbation theory in r²SCAN, at Γ in one to three of its cells.", "known_error": "In our tests, mostly on vacancies, H and main-group guests in oxides and nitrides, a site's thermodynamic level in HSE06 moved by 0.05 eV in VASP at the same structures (root mean square), by 0.2 in a cell four times as large, and by 0.2 with 60% more starts, which moved a mean of six sites by 0.1. Most hardly moved, and a few by 1 eV or more. Those starts moved HSE06's vertical levels by 0.4 eV, and formation energies in both HSE06 and r²SCAN by 0.2, apart from two sites in Si₃N₄. Where we compared them, HSE06's gaps of such cells lay from about 1.5 eV under measured ones (SiO₂ and AlN) to about 1 over (Nb₂O₅), so whether a level near an edge is in a real film's gap isn't settled.", "check_against_measurements": "We found no measured level of an identified defect in an amorphous nitride. In HSE06, eleven vertical levels in amorphous oxides were 0.9 eV from measured absorption, photoemission and detrapping energies (root mean square), which misses our bar of 0.6, though an absorption also has the attraction that these leave out. The error in a change was 1.2 eV, against 2.1 for predicting none. HSE06's thermodynamic levels in two silicate glasses failed against redox potentials in melts: under 80% of pairs were in order, and changes were worse than predicting none. A melt compensates each charge and these cells don't, and the errors follow the defect's charge, by about 1 eV for each unit.", "definitions": "A level is the Fermi level at which two relaxed charges are equal in energy, whatever barrier lies between them. A vertical level keeps the atoms of its first charge, and has no attraction between electron and hole. Each method's edges are its own highest filled and lowest empty levels of the same cell with nothing added. They can be tail states, and they and the film's own traps can lie on the miscoordinated atoms that a fast quench leaves. U is the level at which a charge gains an electron less that at which it loses one. It is given only at sites where every carrier is on or beside the defect, so its mean needn't be the difference of the mean levels. A carrier counts as spread if under about half of it lies in a sphere of 15 atoms' volume. So small a cell can't hold a shallow, hydrogen-like state. A state with no unpaired electron is spin-restricted. Each method has its own state of each charge, which is the lowest that it found, except that one with a spread carrier has to be 0.7 eV lower to count, and one with a carrier trapped elsewhere 0.5 eV. Charges that weren't tried can be lower, as the film itself can trap further carriers. A bond is any contact within 0.45 Å of the covalent radii's sum that no third atom bridges at over 80°. Formation energies have the Fermi level at the method's own valence edge, and exchange atoms with graphite and O₂ molecules. They leave out what the glass itself gained, where undoing the defect shows a gain. An atom's spin or share is that in its Voronoi cell.", "charges_tried": ["+2", "+1", "0", "−1", "−2"], "site": "2 of 6", "place_angstrom": [8.05, 1.13, 6.52], "bonds_of_the_O_that_was_there_in_r2scan": "Hf at 1.97, Hf at 2.11, Hf at 2.34 Å", "the_host_cells_atoms_by_number_of_bonds_in_r2scan": {"Hf": {"5": 5, "6": 8, "7": 7}, "N": {"3": 13, "4": 7}, "O": {"2": 19, "3": 27, "4": 4}, "Si": {"4": 20}}, "structure_before_relaxing_made_from_the_r2scan_host": {"lattice_angstrom": [[11.455, 0.449, -0.121], [0.453, 11.034, -0.232], [-0.119, -0.224, 11.105]], "positions_angstrom": {"Hf1": [3.42, 9.98, 8.93], "Hf2": [8.61, 2.33, 2.65], "Hf3": [7.91, 3.06, 6.14], "Hf4": [0.25, 1.92, 4.17], "Hf5": [-0.2, 7.0, 1.95], "Hf6": [10.84, 3.93, 0.81], "Hf7": [9.55, 0.52, 7.88], "Hf8": [0.76, 9.98, 2.59], "Hf9": [3.11, 8.39, 0.63], "Hf10": [9.37, 10.28, 3.95], "Hf11": [5.69, 11.09, 10.83], "Hf12": [2.98, 0.39, 5.94], "Hf13": [1.41, 6.32, 4.52], "Hf14": [5.5, 1.24, 3.21], "Hf15": [6.29, 0.53, 7.94], "Hf16": [3.27, 5.1, 10.76], "Hf17": [2.29, 0.94, 0.86], "Hf18": [9.76, 4.88, 4.41], "Hf19": [0.36, 7.86, 10.0], "Hf20": [6.05, 4.34, 3.21], "N21": [8.46, 10.96, 8.68], "N22": [3.08, 7.4, 5.21], "N23": [2.16, 9.98, 4.39], "N24": [2.19, 0.65, 9.81], "N25": [6.29, 5.25, 1.44], "N26": [8.78, 5.88, 8.66], "N27": [7.44, 10.06, -0.13], "N28": [10.71, 1.06, 9.57], "N29": [4.09, 0.1, 4.29], "N30": [2.78, 10.25, 1.85], "N31": [2.93, 9.82, 6.92], "N32": [2.13, 4.4, 4.07], "N33": [8.01, 3.86, 4.06], "N34": [10.63, 3.36, 5.56], "N35": [4.58, 7.02, 0.16], "N36": [9.26, 3.08, 7.87], "N37": [-0.98, 0.41, 3.71], "N38": [7.49, 3.8, 10.07], "N39": [7.73, 6.61, -0.03], "N40": [6.3, 3.1, 7.65], "O41": [0.54, 2.04, 8.01], "O42": [11.2, 4.92, 7.79], "O43": [0.82, 2.33, 11.0], "O44": [6.53, 8.11, 1.75], "O45": [3.91, 3.89, 6.26], "O46": [6.66, 2.59, 2.12], "O47": [4.42, 1.39, 6.95], "O48": [11.1, 9.52, 8.19], "O49": [9.49, 1.88, 0.83], "O50": [5.96, 2.63, 5.14], "O51": [1.79, 2.24, 2.57], "O52": [4.78, 4.09, 9.86], "O53": [4.21, 9.72, 10.9], "O54": [8.69, 5.34, 6.08], "O55": [2.98, 4.32, 1.33], "O56": [10.85, 6.48, 3.82], "O57": [11.58, 5.56, 1.39], "O58": [7.63, 0.85, 3.7], "O59": [10.55, 3.53, 2.95], "O60": [0.82, 8.05, 5.99], "O61": [8.17, 8.98, 4.8], "O62": [8.71, 8.35, 9.28], "O63": [10.08, 4.25, 10.18], "O64": [1.64, 4.99, 6.46], "O65": [6.53, 10.06, 6.5], "O66": [4.14, 8.42, 3.0], "O67": [2.09, 8.86, 9.95], "O68": [10.26, 7.17, 10.86], "O69": [8.84, 4.33, 1.4], "O70": [5.84, 1.65, 9.82], "O71": [10.96, 9.1, 3.27], "O72": [1.96, 2.2, 5.59], "O73": [1.64, 7.04, 2.75], "O74": [5.02, 5.92, 3.86], "O75": [0.81, 6.73, 8.41], "O76": [0.7, 11.24, 0.86], "O77": [10.0, 7.54, 6.67], "O78": [10.16, 10.33, -0.39], "O79": [4.31, 3.11, 3.25], "O80": [2.22, 4.58, 9.08], "O81": [7.4, 7.52, 6.89], "O82": [6.23, 10.66, 1.88], "O83": [4.2, 1.37, 1.28], "O84": [5.68, 8.14, 5.05], "O85": [5.38, 10.52, 8.83], "O86": [10.32, 10.22, 5.98], "O87": [8.74, 9.53, 2.18], "O88": [1.95, 6.81, -0.15], "O89": [0.68, 8.61, 1.0], "Si90": [4.51, 7.39, 4.28], "Si91": [2.3, 8.82, 5.71], "Si92": [6.16, 6.86, 0.78], "Si93": [6.97, 8.68, 5.82], "Si94": [10.39, 0.79, 0.0], "Si95": [8.6, 9.83, 9.92], "Si96": [8.82, 6.91, 10.03], "Si97": [7.32, 9.5, 1.47], "Si98": [8.88, 4.2, 9.13], "Si99": [0.72, 1.46, 9.56], "Si100": [10.81, 3.46, 7.26], "Si101": [5.08, 2.83, 6.51], "Si102": [8.71, 6.62, 7.13], "Si103": [3.57, 9.97, 3.29], "Si104": [2.44, 3.81, 5.62], "Si105": [7.65, 4.93, 0.45], "Si106": [1.17, 5.21, 8.08], "Si107": [10.91, 8.87, 6.72], "Si108": [6.04, 3.24, 9.4], "Si109": [2.82, 3.57, 2.73], "C110": [8.05, 1.13, 6.52]}}, "gap_in_hse06_ev": 4.17, "gap_in_r2scan_ev": 3.25, "levels": [{"charges": "+2/+1", "above_valence_edge_in_hse06_ev": 1.5, "below_conduction_edge_in_hse06_ev": 2.67, "above_valence_edge_in_r2scan_ev": 0.78}, {"charges": "+1/0", "above_valence_edge_in_hse06_ev": 1.83, "below_conduction_edge_in_hse06_ev": 2.34, "above_valence_edge_in_r2scan_ev": 1.19}, {"charges": "0/−1", "above_valence_edge_in_hse06_ev": 2.77, "below_conduction_edge_in_hse06_ev": 1.4, "above_valence_edge_in_r2scan_ev": 1.95}, {"charges": "−1/−2", "above_valence_edge_in_hse06_ev": 2.26, "below_conduction_edge_in_hse06_ev": 1.92, "above_valence_edge_in_r2scan_ev": 1.68}, {"charges": "0/−2", "above_valence_edge_in_hse06_ev": 2.51, "below_conduction_edge_in_hse06_ev": 1.66, "above_valence_edge_in_r2scan_ev": 1.82}], "vertical_levels": [{"from_charge": "+2", "to_charge": "+1", "above_valence_edge_in_hse06_ev": 2.61, "below_conduction_edge_in_hse06_ev": 1.57}, {"from_charge": "+1", "to_charge": "+2", "above_valence_edge_in_hse06_ev": 0.51, "below_conduction_edge_in_hse06_ev": 3.67}, {"from_charge": "+1", "to_charge": "0", "above_valence_edge_in_hse06_ev": 3.11, "below_conduction_edge_in_hse06_ev": 1.06}, {"from_charge": "0", "to_charge": "+1", "above_valence_edge_in_hse06_ev": 0.71, "below_conduction_edge_in_hse06_ev": 3.46}, {"from_charge": "−1", "to_charge": "0", "above_valence_edge_in_hse06_ev": 0.55, "below_conduction_edge_in_hse06_ev": 3.63}, {"from_charge": "−1", "to_charge": "−2", "above_valence_edge_in_hse06_ev": 3.49, "below_conduction_edge_in_hse06_ev": 0.69}, {"from_charge": "−2", "to_charge": "−1", "above_valence_edge_in_hse06_ev": 1.15, "below_conduction_edge_in_hse06_ev": 3.03}], "u_by_charge_in_hse06_ev": {"+1": 0.33, "0": 0.94, "−1": -0.51}, "states_in_hse06": [{"charge": "+2", "unpaired_electrons": 0, "carriers": "on or beside the defect", "lowest_of_the_charges_tried_at_fermi_levels": "below 1.50 eV", "formation_energy_in_r2scan_ev": 5.76, "correction_included_in_hse06_ev": 0.46, "bonds_of_the_added_C": "O at 1.27, Hf at 2.21, Hf at 2.52 Å", "new_bonds_between_anions": ["O58–C110 at 1.27 Å"], "other_minima": [{"uncorrected_energy_over_this_in_hse06_ev": 0.53, "unpaired_electrons": 0}], "unpaired_electrons_tried_in_either_method": [0, 2], "starts": {"HSE06": 3, "r²SCAN": 12}, "largest_force_ev_per_angstrom": 0.023, "relaxed_positions_of_atoms_that_moved_over_0.15_angstrom": {"Hf1": [3.33, 9.85, 8.85], "Hf2": [8.71, 2.3, 2.83], "Hf3": [7.76, 3.61, 6.2], "Hf5": [0.15, 6.83, 1.74], "Hf10": [9.53, 10.01, 3.99], "Hf11": [5.63, 11.0, 10.71], "Hf14": [4.98, 1.32, 2.84], "Hf17": [2.19, 0.87, 0.71], "N24": [1.98, 0.46, 9.7], "N28": [10.51, 1.13, 9.65], "O41": [0.31, 1.73, 7.88], "O42": [11.35, 4.69, 7.97], "O44": [6.73, 8.15, 1.78], "O45": [3.75, 3.87, 6.48], "O46": [6.71, 2.27, 2.59], "O47": [4.51, 1.38, 6.79], "O49": [9.4, 1.8, 0.96], "O50": [5.91, 3.18, 5.26], "O52": [4.77, 3.98, 9.99], "O53": [4.04, 9.8, 10.84], "O54": [8.82, 5.48, 6.05], "O56": [10.99, 6.5, 3.71], "O57": [11.66, 5.36, 1.38], "O58": [8.28, 0.98, 4.74], "O61": [8.28, 8.69, 4.69], "O65": [6.86, 10.18, 6.32], "O67": [2.22, 8.51, 9.8], "O71": [10.89, 9.0, 2.95], "O73": [1.83, 7.1, 2.76], "O75": [0.66, 6.69, 8.43], "O80": [2.37, 4.76, 9.03], "O82": [5.96, 10.65, 1.69], "O83": [4.1, 1.49, 1.02], "O85": [5.33, 10.42, 8.71], "O87": [8.4, 10.29, 2.39], "O88": [1.83, 6.71, 0.07], "O89": [0.79, 8.69, 0.87], "Si97": [7.24, 9.66, 1.48], "Si99": [0.57, 1.36, 9.5], "C110": [8.3, 1.49, 5.9]}}, {"charge": "+1", "unpaired_electrons": 1, "carriers": "on or beside the defect", "lowest_of_the_charges_tried_at_fermi_levels": "above 1.50 eV and below 1.83 eV", "formation_energy_in_r2scan_ev": 6.55, "correction_included_in_hse06_ev": 0.1, "bonds_of_the_added_C": "O at 1.36, Hf at 2.16, Hf at 2.41, Hf at 2.74 Å", "new_bonds_between_anions": ["O58–C110 at 1.36 Å"], "atoms_with_most_spin": [{"atom": "C110", "spin": 0.58}, {"atom": "O58", "spin": 0.15, "from_the_added_atom_angstrom": 1.4, "bonds": "C at 1.36, Hf at 2.15, Hf at 2.23 Å"}], "unpaired_electrons_tried_in_either_method": [1, 3], "starts": {"HSE06": 2, "r²SCAN": 19}, "largest_force_ev_per_angstrom": 0.032, "relaxed_positions_of_atoms_that_moved_over_0.15_angstrom": {"Hf1": [3.32, 9.83, 8.83], "Hf2": [8.67, 2.05, 3.06], "Hf3": [7.79, 3.51, 6.2], "Hf5": [0.14, 6.78, 1.72], "Hf7": [9.52, 0.68, 7.82], "Hf10": [9.47, 9.98, 4.02], "Hf11": [5.62, 11.01, 10.64], "Hf14": [4.93, 1.29, 2.79], "Hf17": [2.15, 0.84, 0.69], "Hf18": [9.84, 4.88, 4.25], "N24": [1.85, 0.37, 9.7], "N28": [10.37, 1.17, 9.72], "N34": [10.77, 3.47, 5.5], "N40": [6.25, 3.12, 7.8], "O41": [0.16, 1.53, 7.84], "O42": [11.55, 4.46, 8.04], "O43": [0.8, 2.24, 10.88], "O44": [6.74, 8.17, 1.8], "O45": [3.7, 3.9, 6.54], "O46": [6.66, 2.22, 2.61], "O47": [4.55, 1.44, 6.74], "O48": [11.25, 9.58, 8.23], "O49": [9.3, 1.84, 1.08], "O50": [5.89, 3.34, 5.31], "O52": [4.83, 3.98, 10.09], "O53": [4.01, 9.8, 10.81], "O54": [8.85, 5.44, 6.01], "O56": [10.96, 6.47, 3.69], "O57": [11.77, 5.29, 1.43], "O58": [8.03, 0.78, 4.78], "O59": [10.51, 3.35, 2.96], "O61": [8.22, 8.65, 4.71], "O65": [6.74, 10.07, 6.39], "O67": [2.24, 8.43, 9.75], "O69": [9.0, 4.62, 1.43], "O71": [10.83, 8.97, 2.93], "O73": [1.77, 7.13, 2.8], "O75": [0.57, 6.57, 8.47], "O80": [2.48, 4.84, 9.02], "O82": [5.94, 10.65, 1.65], "O83": [4.06, 1.48, 0.97], "O85": [5.28, 10.52, 8.67], "O87": [8.4, 10.32, 2.36], "O88": [1.82, 6.68, 0.1], "O89": [0.77, 8.67, 0.84], "Si94": [10.16, 0.82, 0.14], "Si97": [7.24, 9.67, 1.45], "Si99": [0.46, 1.3, 9.53], "Si101": [5.03, 3.02, 6.64], "C110": [8.11, 1.38, 5.99]}}, {"charge": "0", "unpaired_electrons": 0, "carriers": "on or beside the defect", "lowest_of_the_charges_tried_at_fermi_levels": "above 1.83 eV and below 2.51 eV", "formation_energy_in_r2scan_ev": 7.74, "bonds_of_the_added_C": "N at 1.59, Hf at 2.06, Hf at 2.12, Hf at 2.66 Å", "new_bonds_between_anions": ["N36–C110 at 1.59 Å"], "other_minima": [{"uncorrected_energy_over_this_in_hse06_ev": 0.32, "unpaired_electrons": 0}], "unpaired_electrons_tried_in_either_method": [0, 2], "starts": {"HSE06": 2, "r²SCAN": 19}, "largest_force_ev_per_angstrom": 0.032, "relaxed_positions_of_atoms_that_moved_over_0.15_angstrom": {"Hf3": [7.68, 3.45, 6.1], "Hf7": [9.7, 0.35, 8.01], "Hf15": [6.45, 0.69, 8.0], "N34": [10.76, 3.57, 5.49], "N36": [9.12, 3.18, 7.73], "N40": [6.15, 3.16, 7.7], "O41": [0.37, 1.9, 7.97], "O65": [6.85, 10.31, 6.41], "O66": [4.26, 8.45, 3.11], "O74": [5.2, 6.0, 3.99], "O81": [7.48, 7.69, 6.95], "O84": [5.63, 8.29, 5.3], "Si90": [4.6, 7.45, 4.41], "Si93": [7.05, 8.82, 5.84], "C110": [8.63, 1.86, 6.99]}}, {"charge": "−1", "unpaired_electrons": 1, "carriers": "on or beside the defect", "formation_energy_in_r2scan_ev": 9.69, "correction_included_in_hse06_ev": 0.14, "bonds_of_the_added_C": "Hf at 2.06, Hf at 2.17, Hf at 2.31, Hf at 2.92 Å", "atoms_with_most_spin": [{"atom": "C110", "spin": 0.71}], "unpaired_electrons_tried_in_either_method": [1], "starts": {"HSE06": 1, "r²SCAN": 14}, "largest_force_ev_per_angstrom": 0.028, "relaxed_positions_of_atoms_that_moved_over_0.15_angstrom": {"O50": [5.9, 2.78, 5.12]}}, {"charge": "−2", "unpaired_electrons": 0, "lowest_of_the_charges_tried_at_fermi_levels": "above 2.51 eV", "formation_energy_in_r2scan_ev": 11.37, "correction_included_in_hse06_ev": 0.52, "bonds_of_the_added_C": "Hf at 2.02, Hf at 2.14, Hf at 2.24, Hf at 2.50 Å", "unpaired_electrons_tried_in_either_method": [0], "starts": {"HSE06": 1, "r²SCAN": 7}, "largest_force_ev_per_angstrom": 0.043, "relaxed_positions_of_atoms_that_moved_over_0.15_angstrom": {"Hf10": [9.27, 10.52, 4.21], "Hf15": [6.38, 0.48, 7.79], "O48": [11.2, 9.44, 8.28], "O50": [5.89, 2.76, 5.07], "O54": [8.77, 5.48, 6.04], "O58": [7.52, 0.95, 3.6], "O61": [8.21, 9.03, 4.96], "O65": [6.28, 9.93, 6.52], "O84": [5.83, 7.96, 4.95], "O86": [10.53, 10.22, 6.03], "O87": [8.65, 9.7, 2.39], "C110": [8.0, 0.93, 6.31]}}]}